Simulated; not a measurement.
{"formula": "MgZnSe2", "space_group": "Pna2_1", "property": "effective masses", "method": {"name": "r²SCAN+rVV10 without spin–orbit coupling or phonons, as the bare bands' conductivity masses, averaged over each edge's carriers at 300 K", "program": "The DFT code and BoltzTraP2 26.3.1", "known_error": "In our tests against HSE06 with spin–orbit coupling, r²SCAN's mean masses were 8% off for the electrons of 12 semiconductors and 13% off for the holes of nine, which were mostly too light."}, "notes": ["A carrier's mass is the harmonic mean over directions.", "The distance to the next band is the least at one k-point, among the states within 0.1 eV of the edge.", "The remaining notes are on the crystal's structure and ground state.", "The gap in r²SCAN+rVV10 is typically 20 to 30% too narrow, by our tests."], "structure": {"cell": {"a": 7.081, "b": 8.201, "c": 6.677}, "sites": [["Mg", "4a", 0.0867, 0.1235, 0], ["Zn", "4a", 0.0802, 0.6258, 0.0021], ["Se", "4a", 0.0743, 0.6182, 0.3691], ["Se", "4a", 0.0912, 0.1324, 0.3847]], "relaxed_in": "r²SCAN+rVV10", "starting_structure": "a calculated one from the Alexandria database"}, "values": {"electron_mass_mₑ": 0.19, "electron_masses_by_direction_mₑ": {"along c": 0.17, "along b": 0.19, "along a": 0.19}, "electron_density_of_states_mass_mₑ": 0.18, "effective_density_of_conduction_states_at_300_K_per_cm3": 1.9e+18, "conduction_bottom_at": "Γ", "distance_to_the_next_conduction_band_eV": 0.94, "hole_mass_mₑ": 1.4, "hole_masses_by_direction_mₑ": {"along a": 1.3, "along b": 1.4, "along c": 1.5}, "hole_density_of_states_mass_mₑ": 2.2, "effective_density_of_valence_states_at_300_K_per_cm3": 8.1e+19, "valence_top_at": "Γ", "distance_to_the_next_valence_band_eV": 0.0}, "ground_state": {"method": "r²SCAN+rVV10", "program": "dft", "energy_above_hull_meV_per_atom": 24, "magnetic_order": "none"}, "run_times": {"this_property": ["r²SCAN+rVV10 single point with band energies, 6 runs (16 atoms, 36 k-points): from 13 s (bands at 36 k-points) to 41 s (bands at 320 k-points) on 16 vCPUs (AMD EPYC), summing to 3.1 min.", "BoltzTraP2, band interpolation and Boltzmann transport (16 atoms, 5 bands, 396 irreducible k-points): 12 s on 4 vCPUs (Intel Xeon).", "Together these used 50 vCPU-minutes."]}}